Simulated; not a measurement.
{"formula": "Cs2NiGeBr6", "space_group": "Fm-3m", "property": "relaxed structure and formation energy", "method": {"name": "r²SCAN+U+rVV10 (U = 2.4 eV on Ni)", "program": "dft", "known_error": "On oxides and halides with a U in our tests, it missed measured formation enthalpies by 0.03 eV per atom and volumes by 2% on average. Its competing phases and elements may have used any of our builds. Put on one zero, their energies agreed within 0.13 meV per atom in nine of ten, but about one magnetic run in fifty ended in another state."}, "notes": ["A learned potential took the relaxation's first steps, and DFT finished it. No distortion of lower symmetry was looked for, except any that an order of spins or orbitals brings, so the crystal may be unstable against one.", "The hull is built from a list of measured and predicted phases of these elements, in the same method. Most of those were relaxed by a learned potential and then loosely by DFT, which in a few left the potential's cell as it was.", "The energies of the metals with a U, and of O₂, F₂ and Cl₂, each have a shift that is fitted to measured formation enthalpies.", "Our list of phases has no other structure of this formula, so none was compared.", "Its gap is called direct or indirect in the zone of the magnetic cell, which is twice as large as the crystal's primitive cell and folds its bands.", "In our tests on five chlorides and bromides, the gap in r²SCAN with a U was up to 1.5 eV too narrow.", "r²SCAN+U+rVV10 can choose the wrong magnetic order, or give one to a crystal that really has none."], "values": {"formation_energy_eV_per_atom": -1.215, "energy_above_hull_meV_per_atom": 40, "band_gap_eV": 1.61, "gap_is_direct": false, "least_direct_gap_eV": 1.74, "density_g_per_cm3": 4.77, "volume_Å3_per_atom": 30.49, "magnetic_order": "antiferromagnetic", "kind_of_order_is_decided_in_this_method": true, "net_moment_μB_per_formula_unit": 0.0, "dimensions_of_bonding": 3, "is_polar": false, "nearest_neighbours_Å": {"Ni–Br": 2.58, "Ge–Br": 2.76, "Cs–Br": 3.78}, "neighbours": {"Cs": "12 Br at 3.78 Å [CsBr₁₂ cuboctahedron]", "Ni": "6 Br at 2.58 Å [NiBr₆ octahedron]", "Ge": "6 Br at 2.76 Å [GeBr₆ octahedron]", "Br": "1 Ni at 2.58 Å, 1 Ge at 2.76 Å (Ni–Br–Ge 180°) and 4 Cs at 3.78 Å"}, "lowest_mixture_of_other_formulas": [{"formula": "CsGeBr3", "space_group": "R3m", "share_of_atoms": 0.5, "formation_energy_eV_per_atom": -1.239, "structure_is_from": "the Materials Project"}, {"formula": "CsNiBr3", "space_group": "P6_3/mmc", "share_of_atoms": 0.5, "formation_energy_eV_per_atom": -1.27, "structure_is_from": "the Materials Project"}], "energy_above_that_mixture_meV_per_atom": 40}, "structure": {"cell": {"a": 10.684}, "sites": [["Cs", "8c", 0.25, 0.25, 0.25], ["Ni", "4a", 0, 0, 0], ["Ge", "4b", 0.5, 0.5, 0.5], ["Br", "24e", 0.2414, 0, 0]], "relaxed_in": "r²SCAN+U+rVV10 (U = 2.4 eV on Ni)", "before_relaxation": {"source": "a calculated one from the Open Quantum Materials Database", "space_group": "Fm-3m", "cell": {"a": 10.812}, "sites": [["Cs", "8c", 0.25, 0.25, 0.25], ["Ni", "4a", 0, 0, 0], ["Ge", "4b", 0.5, 0.5, 0.5], ["Br", "24e", 0.2412, 0, 0]]}}, "notes_on_the_results": {"notes": ["Through its 6 Br, Ni shares corners with 6 Ge. Through its 6 Br, Ge shares corners with 6 Ni. That count leaves out Cs.", "The formation energy is relative to bcc Cs, Ni's fitted energy, diamond Ge and solid Br₂.", "Occupations of the d shells' natural orbitals, out of 1 for each spin, with U = 2.4 eV on Ni: Ni, majority 1.00 × 3, 0.99 × 2 and minority 1.00 × 3, 0.21 × 2."]}, "run_times": {"relaxation_and_ground_state": ["The learned potential PET-OMat, first guess at the structure, which DFT may not use (10 atoms): 8 s on 4 vCPUs (AMD EPYC).", "r²SCAN+U+rVV10 single point, 7 runs: from 6 s (10 atoms, 3×3×3 k-mesh, spin-polarised) to 25 s (20 atoms, 16 k-points, spin-polarised, light settings) on 4 vCPUs (Intel Xeon), summing to 95 s.", "r²SCAN+U+rVV10 single point (20 atoms, 64 k-points, spin-polarised): 29 s on 16 vCPUs (Intel Xeon).", "r²SCAN+U+rVV10 relaxation (10 atoms, 3×3×3 k-mesh, spin-polarised, 4 steps): 14 s on 4 vCPUs (Intel Xeon).", "r²SCAN+U+rVV10 single point (20 atoms, 64 k-points, spin-polarised): 85 s on 16 vCPUs (Intel Xeon).", "r²SCAN+U+rVV10 single point with band energies, 3 runs (20 atoms, 64 k-points, spin-polarised): from 24 s (bands at 11 k-points) to 41 s (bands at 28 k-points) on 16 vCPUs (Intel Xeon), summing to 1.7 min.", "Together these used 65 vCPU-minutes."]}}